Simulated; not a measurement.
{"formula": "Mg4In2Ga", "space_group": "Immm", "property": "electric field gradients and quadrupole couplings", "method": {"name": "r²SCAN", "program": "dft", "known_error": "In our tests on 74 crystals, 83 quadrupole couplings of various elements lay typically 10% from the measured ones, and within 25% four times in five, though small ones can be far off."}, "notes": ["The gradients are for atoms at rest. Vzz is the tensor's principal value of largest size. A coupling is the size of eQVzz/h, for the isotope's tabulated quadrupole moment Q (Stone, IAEA, INDC(NDS)-0833, 2021). A site's number counts its element's sites in the structure's order.", "Spin–orbit coupling is left out, which can move the gradients at and beside In. In our tests it moved some heavy elements' by next to nothing, and Bi's in Bi₂Se₃ by over half."], "caution": "Some of these results are doubtful; see the notes after them.", "values": {"sites": {"Mg1": {"Vzz_1e21_V_per_m2": -0.51, "asymmetry": 0.85, "isotope": "25Mg", "quadrupole_coupling_size_MHz": 2.45, "highest_NQR_line_MHz": 0.663}, "Mg2": {"Vzz_1e21_V_per_m2": -0.72, "asymmetry": 0.81, "isotope": "25Mg", "quadrupole_coupling_size_MHz": 3.45, "highest_NQR_line_MHz": 0.94}, "In": {"Vzz_1e21_V_per_m2": -11.9, "asymmetry": 0.42, "isotope": "115In", "quadrupole_coupling_size_MHz": 222, "highest_NQR_line_MHz": 36.4}, "Ga": {"Vzz_1e21_V_per_m2": 8.21, "asymmetry": 0.43, "Vzz_axis": "along a", "isotope": "69Ga", "quadrupole_coupling_size_MHz": 34.0, "highest_NQR_line_MHz": 17.5}}}, "structure": {"cell": {"a": 3.571, "b": 5.028, "c": 17.472}, "sites": [["Mg", "4i", 0, 0, 0.1252], ["Mg", "4i", 0, 0, 0.4149], ["In", "4j", 0.5, 0, 0.2714], ["Ga", "2b", 0, 0.5, 0.5]], "relaxed_in": "r²SCAN", "starting_structure": "a calculated one from the Alexandria database"}, "ground_state": {"method": "r²SCAN", "program": "dft", "energy_above_hull_meV_per_atom": 81, "magnetic_order": "none"}, "notes_on_the_results": {"notes": ["By Löwdin's projections, Ga's p orbital along the axis of Vzz holds 0.91 electrons, and the two across it 1.32 each on average. These counts move charge from anions to cations, so they compare only between sites with like neighbours, and to about 0.03 electron. In our tests such counts followed large changes of a gradient, but not always those of about 10%.", "At Mg1, Mg2 and In, a coarser mesh of k-points may change the gradient by up to a quarter, or by 0.04 × 10²¹ V/m² where it is small.", "Where the asymmetry is near 1, Vzz's sign and axis say little."]}, "run_times": {"this_property": ["r²SCAN single point with electric field gradients, 2 runs (7 atoms): 8 s (1,280 k-points) and 15 s (2,688 k-points) on 16 vCPUs (AMD EPYC).", "r²SCAN single point (7 atoms, 560 k-points): 20 s on 4 vCPUs (Intel Xeon).", "Together these used 7.5 vCPU-minutes."]}}